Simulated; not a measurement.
{"formula": "Tl3ThCl7", "space_group": "Cm", "property": "refractive index and optical absorption", "method": {"name": "r²SCAN+rVV10 by independent particles, moved to HSE06's gap, without excitons, local fields, phonons or spin–orbit coupling", "program": "dft", "known_error": "In our tests on 54 crystals with direct gaps over 1.2 eV, it missed the refractive index measured below the gap by 3% on average, while Abbe numbers were about a quarter too high, and absorption near the edge was often only half the measured."}, "notes": ["If p, d or f levels of Tl form a band edge, spin–orbit coupling mixes them, which can brighten a weak or forbidden transition, though not one that parity forbids.", "The onsets share the error of HSE06's gap. In our tests on ten halides of Tl or Pb, HSE06 without spin–orbit coupling missed the measured gap by 0.3 eV on average, either way.", "In our tests on five halides of Tl or Pb, HSE06's gap with the coupling was 0.4 to 1.0 eV narrower than the measured one.", "Coordinates of k are in the reciprocal axes of the conventional cell.", "The remaining notes are on the crystal's structure and ground state.", "Without spin–orbit coupling, the gap in r²SCAN+rVV10 of a halide of Tl or Pb is typically about 10% too narrow.", "With spin–orbit coupling a gap in r²SCAN+rVV10 is usually too narrow, so it needn't be nearer the real one than the gap without."], "caution": "Some of these results are doubtful; see the notes after them.", "structure": {"cell": {"a": 9.033, "b": 10.615, "c": 7.394, "beta": 109.87}, "sites": [["Tl", "2a", 0, 0, 0], ["Tl", "4b", 0.0796, 0.2446, 0.4498], ["Th", "2a", 0.497, 0, 0.9186], ["Cl", "2a", 0.1729, 0, 0.7069], ["Cl", "2a", 0.3833, 0, 0.2134], ["Cl", "2a", 0.6677, 0, 0.6753], ["Cl", "4b", 0.2292, 0.3407, 0.1425], ["Cl", "4b", 0.4204, 0.2381, 0.7588]], "relaxed_in": "r²SCAN+rVV10", "starting_structure": "a calculated one from the Alexandria database"}, "values": {"refractive_index_at_long_wavelengths": 1.96, "electronic_permittivity": 3.85, "refractive_index_at_589_nm": 2.02, "refractive_index_at_589_nm_by_polarisation": {"along b": 2.0, "at 23° from a": 2.02, "at 43° from c": 2.03}, "birefringence_at_long_wavelengths": 0.024, "birefringence_at_589_nm": 0.027, "abbe_number": 25, "onset_of_direct_absorption_at_1_per_μm_eV": 4.92, "onset_above_band_gap_eV": 0.15, "onset_of_direct_absorption_at_10_per_μm_eV": 5.07, "direct_absorption_at_589_nm_per_μm": 0, "efficiency_of_an_ideal_solar_cell_0.5_μm_thick_by_direct_absorption_percent": 0.0}, "ground_state": {"method": "r²SCAN+rVV10", "program": "dft", "energy_above_hull_meV_per_atom": 37, "magnetic_order": "none"}, "notes_on_the_results": {"notes": ["Every transition is moved up by 0.69 eV, which makes the least direct gap 4.90 eV, as in HSE06. The band gap in HSE06 is 4.76 eV, and without phonons nothing is absorbed between the two.", "The transition across r²SCAN+rVV10's least direct gap, at a point near k = (0.04, 0.75, 0.48), is weak: its Kane energy 2|p|²/m is 0.16 eV, as a mean over polarisations. The first transition at that point whose mean Kane energy is 1 eV or more lies 0.41 eV higher.", "The polarisations' onsets lie close together: their spread, from where one reaches 1 per μm to where all do, is 0.07 eV.", "Up to 12 eV, the mean ε₂, smoothed by 0.1 eV, has peaks of 6.0 at 7.2 eV and 3.2 at 10.3 eV.", "Spin–orbit coupling, which is left out, narrows the least direct gap by 0.31 eV, and may move the onsets by as much.", "The remaining notes are on the crystal's structure and ground state.", "The crystal's relaxation moved far from the starting structure."]}, "run_times": {"this_property": ["HSE06 single point with band energies (11 atoms, 18 k-points, bands at 6 k-points): 40 s on 16 vCPUs (Intel Xeon).", "r²SCAN+rVV10 single point with independent-particle optics (11 atoms, 48 k-points, 121 bands, k·p interpolation between the k-points): 2.5 min on 4 vCPUs (Intel Xeon).", "r²SCAN+rVV10 single point with independent-particle optics (11 atoms, 48 k-points, 1 k-point for the optics, 41 empty bands): 1.7 min on 4 vCPUs (Intel Xeon).", "Together these used 27 vCPU-minutes."]}}